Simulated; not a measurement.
{"material": "amorphous SiO₂/largely crystalline HfO₂ with an oxide layer of 75% Sr and 25% Zr", "family": "dipole layers between amorphous silica and largely crystalline hafnia", "design": {"dopant": "Sr", "codopant": "Zr", "share": 25}, "added_cations_1e14_per_cm2": {"Sr": 5.44, "Zr": 1.81}, "method": "Learned potentials made this structure. NEP89 quenched the two films, and PET-MAD relaxed them, and then, with every mass set to 25 u, melted the middle of the stack at 5000 K, held it at 3200 K for 4.5 ps, cooled it to 1400 K in 9 ps and then to 100 K, and relaxed it. r²SCAN at 500 eV (PAW, Γ point, dipole correction) then relaxed it for up to 12 steps, towards 0.12 eV/Å. Atoms tagged 0 stayed where the potentials put them, and those tagged 2 moved as one body. The undoped stacks' and crystalline oxides' values were calculated beforehand in the DFT code, with the same PAW files. A threshold shift is the vacuum step of a blank, which is the same stack with a layer of HfO₂, less this stack's.", "check_against_measurements": "This method missed its check: for six elements, differences between mean shifts were 0.32 V off, where 0.25 was allowed and predicting no change gives 0.44. That supports a large change's direction, and not its size. The other quantities are unchecked. Measured with Sr alone, in other stacks: the most negative of five caps of unknown dose (Kirsch et al., Applied Physics Letters, 2008), whose shifts were 0.25 to 0.6 V in size (Sivasubramani et al., VLSI Symposium 2007). No measured shift was compared for Zr.", "limits": "There is no silicon channel, gate metal or fixed charge, and the layer was put at the interface by hand. The potentials have no explicit long-range electrostatics. PET-MAD's energies favour large dipoles more than r²SCAN's do, so it probably exaggerates differences between layers. The slab's free faces can set its gap. The melt's height is fixed by an assumed volume for each oxide, which the added thickness mostly repeats.", "note": "This is one small glass. Its step scatters from glass to glass by 0.6 to 1.2 V, depending on the layer, so only the mean of many is a prediction. A state's shares are as the DFT code divides it among the atoms, and another division would give other shares.", "zero_of_the_shifts": "The blank only adds HfO₂ to HfO₂, which should shift nothing, yet its vacuum step lies 0.26 ± 0.05 V from that of the stack with no layer, for an unknown cause. So the zero of these shifts is unsure by about that much, and those from the blank were mostly more negative than the measured ones.", "threshold_shift_of_all_cells_V": {"mean": -1.057, "standard_error": 0.075, "cells": 128, "mean_from_the_stack_with_no_layer": -0.793}, "r2SCAN": {"vacuum_step_hafnia_less_silica_eV": -0.736, "slab_gap_eV": 4.282, "highest_filled_state_shares": {"O": 0.94, "Si": 0.05, "Hf": 0.0, "Zr": 0.0, "Sr": 0.01}, "lowest_empty_state_shares": {"O": 0.45, "Si": 0.07, "Hf": 0.07, "Zr": 0.31, "Sr": 0.11}, "threshold_shift_V": -0.53, "largest_force_left_eV_per_angstrom": 0.101, "dopants": {"Sr": {"effective_coordination_number": 5.72, "oxygen_bond_angstrom": 2.509, "share_of_its_oxygens_on_Si": 0.56, "share_of_its_oxygens_on_Hf": 0.48}, "Zr": {"effective_coordination_number": 4.47, "oxygen_bond_angstrom": 2.033, "share_of_its_oxygens_on_Si": 0.5, "share_of_its_oxygens_on_Hf": 0.12}}, "Si_O_Si_bridges": 42, "oxygens_on_one_Si": 12, "O_O_bonds": 0}, "structure_from_the_learned_potentials": {"cell_angstrom": [10.5, 10.5, 29.0], "elements": "O O Si O O O O O O Si Si O Si Si Si O O O Si O O O Si O O O Si Si O O Si O O O Si O Si O O Si O O O O O Si O Si O Si Si O O Si Si Si O O O O O Si O O O O Si Si O O O O Hf O O Hf Hf O O Hf O O O Hf O O O O O O O O O Hf O O O Hf Hf O O Hf O Hf O O Hf O Hf O Hf O O O Hf O Hf Hf O O O O O Hf Hf O Hf Hf Hf Hf O O O O O O Hf O O O O Hf O O Zr Sr O Zr O Sr O O O Sr Sr O Sr O Sr O O O", "tags": "011110111000001011111011111000010110111000100010011000110110111011010101211221211111222112112222112221111222212121111222221121121111112211222222111111111111111111", "positions_angstrom": [[4.499, 5.243, 7.993], [1.882, 2.718, 9.782], [6.516, 7.734, 10.403], [4.024, 9.436, 13.873], [5.637, 8.41, 11.516], [5.368, 9.921, 7.822], [8.369, 3.803, 15.457], [9.689, 6.44, 10.623], [6.522, 3.321, 13.925], [0.792, 3.009, 8.643], [7.914, 2.068, 6.369], [8.447, 5.785, 8.502], [2.76, 0.124, 5.628], [0.438, 2.083, 5.858], [8.383, 5.615, 10.138], [2.792, 8.955, 5.215], [4.172, 3.974, 13.214], [8.038, 8.473, 10.068], [6.77, 4.151, 15.282], [9.028, 6.0, 13.68], [0.436, 8.568, 10.044], [0.823, 3.657, 5.474], [2.08, 8.334, 10.2], [6.053, 0.878, 9.854], [7.065, 6.254, 10.803], [8.259, 1.664, 11.055], [1.659, 2.873, 11.398], [3.788, 9.513, 8.016], [1.086, 4.467, 7.924], [6.609, 2.054, 5.364], [2.963, 7.455, 6.046], [5.421, 7.334, 9.21], [4.731, 3.863, 5.738], [5.536, 2.274, 11.836], [4.229, 6.207, 9.359], [4.02, 1.155, 5.21], [3.541, 5.056, 12.162], [0.594, 7.659, 14.148], [2.299, 8.653, 11.773], [8.201, 5.135, 7.045], [9.337, 1.757, 5.616], [6.716, 5.608, 6.476], [0.53, 4.735, 18.256], [8.079, 3.522, 7.073], [2.84, 0.066, 7.248], [6.01, 0.874, 8.238], [4.345, 5.329, 10.767], [5.057, 2.26, 5.896], [9.622, 5.495, 6.275], [9.263, 2.869, 10.777], [6.739, 1.238, 11.342], [3.342, 8.028, 7.523], [1.396, 0.926, 5.168], [5.08, 5.308, 6.463], [9.524, 7.562, 13.773], [9.414, 4.96, 14.92], [7.493, 1.018, 7.559], [9.32, 8.365, 12.352], [2.09, 4.408, 11.822], [1.676, 6.366, 6.063], [2.728, 6.911, 9.702], [5.158, 2.666, 13.386], [9.821, 2.895, 9.271], [4.261, 6.503, 5.665], [3.098, 9.495, 9.529], [3.38, 6.328, 13.206], [0.707, 5.04, 6.412], [9.506, 8.047, 10.734], [0.707, 1.94, 7.44], [8.614, 8.285, 14.956], [5.08, 1.998, 7.509], [2.444, 1.786, 12.22], [9.156, 4.739, 22.293], [2.228, 7.5, 20.145], [9.254, 2.447, 20.026], [3.905, 2.152, 23.398], [7.405, 2.153, 23.4], [5.648, 2.22, 19.922], [5.654, 6.101, 23.773], [2.165, 8.844, 18.593], [2.264, 10.188, 20.151], [3.857, 7.691, 18.152], [5.69, 7.569, 19.891], [7.666, 7.051, 16.546], [0.401, 8.875, 22.017], [9.157, 3.296, 23.822], [3.904, 8.874, 22.014], [4.021, 2.455, 18.053], [7.483, 2.674, 18.201], [3.909, 6.153, 21.815], [10.352, 2.125, 17.752], [2.7, 8.392, 15.747], [7.399, 8.873, 22.015], [9.149, 9.987, 22.3], [7.403, 6.154, 21.815], [9.15, 0.853, 23.772], [2.245, 4.963, 20.111], [0.621, 6.189, 19.702], [5.652, 9.991, 22.303], [7.409, 3.624, 22.006], [2.154, 3.294, 23.816], [0.324, 1.002, 19.598], [5.558, 10.209, 20.102], [5.694, 3.645, 18.425], [9.156, 5.335, 19.999], [0.405, 6.155, 21.813], [5.657, 4.741, 22.291], [5.653, 0.856, 23.779], [0.401, 7.398, 23.403], [9.116, 10.378, 20.159], [3.903, 7.399, 23.403], [3.906, 10.237, 17.845], [9.149, 8.542, 23.827], [5.768, 4.979, 20.156], [9.245, 3.604, 18.45], [7.734, 7.858, 18.39], [7.303, 6.348, 19.71], [0.403, 2.151, 23.397], [2.152, 6.099, 23.769], [3.907, 3.623, 22.005], [2.153, 0.852, 23.77], [0.401, 0.904, 21.814], [7.157, 5.373, 17.941], [7.432, 1.084, 19.649], [7.399, 7.398, 23.404], [4.07, 5.038, 18.332], [2.432, 3.766, 18.267], [2.152, 9.986, 22.298], [5.78, 9.006, 18.345], [3.973, 6.443, 19.774], [7.077, 10.486, 18.017], [0.64, 7.502, 18.219], [2.05, 2.17, 19.59], [6.646, 5.8, 15.187], [3.91, 0.904, 21.816], [2.152, 8.542, 23.826], [3.914, 1.091, 19.606], [5.668, 3.749, 16.357], [7.4, 0.904, 21.816], [0.405, 3.624, 22.003], [5.65, 8.545, 23.832], [2.156, 4.738, 22.291], [9.153, 6.101, 23.771], [5.655, 3.298, 23.818], [3.541, 10.394, 15.649], [1.158, 6.277, 16.241], [1.834, 0.623, 15.424], [2.548, 8.066, 13.672], [9.352, 5.967, 16.234], [6.458, 8.75, 13.687], [0.049, 2.805, 11.751], [2.558, 4.332, 16.385], [0.351, 4.393, 14.72], [10.002, 0.217, 16.282], [2.127, 2.893, 14.505], [6.673, 0.144, 12.455], [4.055, 0.037, 11.662], [0.712, 10.171, 18.116], [4.383, 6.087, 16.153], [8.368, 4.186, 10.855], [4.45, 1.586, 14.372], [5.985, 8.221, 16.377]]}, "structure_after_r2SCAN": {"cell_angstrom": [10.5, 10.5, 29.0], "elements": "O O Si O O O O O O Si Si O Si Si Si O O O Si O O O Si O O O Si Si O O Si O O O Si O Si O O Si O O O O O Si O Si O Si Si O O Si Si Si O O O O O Si O O O O Si Si O O O O Hf O O Hf Hf O O Hf O O O Hf O O O O O O O O O Hf O O O Hf Hf O O Hf O Hf O O Hf O Hf O Hf O O O Hf O Hf Hf O O O O O Hf Hf O Hf Hf Hf Hf O O O O O O Hf O O O O Hf O O Zr Sr O Zr O Sr O O O Sr Sr O Sr O Sr O O O", "tags": "011110111000001011111011111000010110111000100010011000110110111011010101211221211111222112112222112221111222212121111222221121121111112211222222111111111111111111", "positions_angstrom": [[4.499, 5.243, 7.993], [1.894, 2.702, 9.769], [6.728, 7.831, 10.266], [4.561, 9.44, 13.751], [5.839, 8.615, 11.288], [5.368, 9.921, 7.822], [9.044, 3.814, 14.839], [9.882, 6.461, 10.475], [6.896, 3.421, 13.649], [0.792, 3.009, 8.643], [7.914, 2.068, 6.369], [8.447, 5.785, 8.502], [2.76, 0.124, 5.628], [0.438, 2.083, 5.858], [8.506, 5.676, 10.142], [2.792, 8.955, 5.215], [4.421, 3.958, 13.168], [8.284, 8.528, 9.944], [7.454, 4.181, 14.952], [9.701, 6.102, 13.398], [0.692, 8.569, 9.945], [0.823, 3.657, 5.474], [2.299, 8.35, 10.243], [6.166, 0.852, 9.84], [7.291, 6.434, 10.894], [8.419, 1.713, 11.013], [1.78, 2.955, 11.393], [3.788, 9.513, 8.016], [1.086, 4.467, 7.924], [6.609, 2.054, 5.364], [2.963, 7.455, 6.046], [5.669, 7.263, 9.109], [4.731, 3.863, 5.738], [5.722, 2.283, 11.746], [4.434, 6.2, 9.364], [4.02, 1.155, 5.21], [3.806, 5.044, 12.11], [1.096, 7.855, 14.112], [2.532, 8.712, 11.795], [8.201, 5.135, 7.045], [9.337, 1.757, 5.616], [6.716, 5.608, 6.476], [1.468, 4.737, 18.132], [8.079, 3.522, 7.073], [2.84, 0.066, 7.248], [6.01, 0.874, 8.238], [4.646, 5.299, 10.729], [5.057, 2.26, 5.896], [9.622, 5.495, 6.275], [9.363, 2.973, 10.802], [6.921, 1.236, 11.291], [3.342, 8.028, 7.523], [1.396, 0.926, 5.168], [5.08, 5.308, 6.463], [10.077, 7.675, 13.609], [10.112, 5.008, 14.562], [7.493, 1.018, 7.559], [9.701, 8.444, 12.204], [2.352, 4.465, 11.699], [1.676, 6.366, 6.063], [2.991, 6.941, 9.783], [5.496, 2.73, 13.302], [9.83, 2.984, 9.268], [4.261, 6.503, 5.665], [3.232, 9.54, 9.545], [3.762, 6.351, 13.108], [0.707, 5.04, 6.412], [9.754, 8.073, 10.592], [0.707, 1.94, 7.44], [9.142, 8.315, 14.794], [5.08, 1.998, 7.509], [2.545, 1.852, 12.22], [10.156, 4.791, 22.13], [3.178, 7.526, 19.99], [10.254, 2.471, 19.944], [4.904, 2.204, 23.236], [8.404, 2.205, 23.238], [6.617, 2.265, 19.748], [6.653, 6.154, 23.611], [3.089, 8.841, 18.434], [3.249, 10.224, 19.989], [4.823, 7.747, 18.034], [6.664, 7.633, 19.734], [8.36, 7.022, 16.328], [1.4, 8.928, 21.854], [10.157, 3.349, 23.66], [4.904, 8.927, 21.851], [4.967, 2.5, 17.909], [8.465, 2.732, 18.069], [4.908, 6.205, 21.652], [11.26, 2.087, 17.612], [3.412, 8.291, 15.719], [8.398, 8.926, 21.853], [10.149, 10.04, 22.137], [8.402, 6.207, 21.652], [10.15, 0.905, 23.61], [3.233, 5.004, 19.951], [1.58, 6.205, 19.559], [6.652, 10.043, 22.14], [8.408, 3.677, 21.844], [3.153, 3.346, 23.654], [1.315, 1.01, 19.457], [6.561, 10.269, 19.914], [6.654, 3.691, 18.242], [10.102, 5.379, 19.835], [1.404, 6.208, 21.651], [6.657, 4.793, 22.129], [6.653, 0.908, 23.617], [1.401, 7.45, 23.24], [10.084, 10.399, 19.99], [4.902, 7.451, 23.24], [4.812, 10.28, 17.681], [10.148, 8.595, 23.665], [6.737, 5.038, 19.998], [10.235, 3.585, 18.38], [8.638, 7.89, 18.129], [8.253, 6.403, 19.526], [1.402, 2.204, 23.234], [3.152, 6.151, 23.607], [4.906, 3.675, 21.842], [3.152, 0.905, 23.607], [1.4, 0.956, 21.651], [7.952, 5.445, 17.764], [8.384, 1.117, 19.496], [8.399, 7.451, 23.241], [5.017, 5.084, 18.147], [3.399, 3.802, 18.137], [3.152, 10.038, 22.135], [6.717, 9.05, 18.176], [4.945, 6.484, 19.614], [8.102, 10.515, 17.831], [1.553, 7.494, 18.077], [3.01, 2.21, 19.438], [7.292, 5.825, 14.94], [4.91, 0.956, 21.653], [3.152, 8.594, 23.663], [4.87, 1.13, 19.44], [6.595, 3.703, 16.2], [8.4, 0.957, 21.654], [1.404, 3.676, 21.84], [6.649, 8.598, 23.669], [3.156, 4.79, 22.129], [10.153, 6.153, 23.609], [6.655, 3.351, 23.655], [4.212, 10.376, 15.55], [1.833, 6.205, 16.087], [2.448, 0.416, 15.353], [3.056, 8.113, 13.652], [10.016, 5.901, 15.957], [6.944, 8.648, 13.433], [0.168, 2.977, 11.746], [3.357, 4.333, 16.246], [1.091, 4.526, 14.42], [10.476, -0.041, 16.443], [2.55, 2.738, 14.58], [6.93, 0.199, 12.457], [4.224, 0.139, 11.628], [1.635, 10.157, 18.011], [5.096, 6.145, 15.995], [8.444, 4.276, 10.909], [4.887, 1.634, 14.33], [6.735, 8.257, 16.214]]}, "run_times": ["melt and quench of 2 cells with the learned potential PET-MAD, 64 runs (162 atoms): 3,407 to 6,170 s each on 4 vCPUs (AMD EPYC).", "r²SCAN relaxation, 128 runs (162 atoms): 111 to 1,262 s each on 16 vCPUs (AMD EPYC, Intel Xeon).", "HSE06 single point, 4 runs (162 atoms): 439 to 702 s each on 16 vCPUs (AMD EPYC)."]}